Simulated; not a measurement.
{"material": "amorphous SiO₂/largely crystalline HfO₂ with an oxide layer of 75% Ti and 25% Tc", "family": "dipole layers between amorphous silica and largely crystalline hafnia", "design": {"dopant": "Tc", "codopant": "Ti", "share": 75}, "added_cations_1e14_per_cm2": {"Tc": 1.81, "Ti": 5.44}, "method": "Learned potentials made this structure. NEP89 quenched the two films, and PET-MAD relaxed them, and then, with every mass set to 25 u, melted the middle of the stack at 5000 K, held it at 3200 K for 4.5 ps, cooled it to 1400 K in 9 ps and then to 100 K, and relaxed it. r²SCAN at 500 eV (PAW, Γ point, dipole correction) then relaxed it for up to 12 steps, towards 0.12 eV/Å. Atoms tagged 0 stayed where the potentials put them, and those tagged 2 moved as one body. The undoped stacks' and crystalline oxides' values were calculated beforehand in the DFT code, with the same PAW files. A threshold shift is the vacuum step of a blank, which is the same stack with a layer of HfO₂, less this stack's. In trials with Tc alone, no chain of bonds joined the silica to the hafnia in 8 of 11 cells. The shift of such a cell is that of two separate faces with the oxide between them, and not of a bonded gate stack.", "check_against_measurements": "This method missed its check: for six elements, differences between mean shifts were 0.32 V off, where 0.25 was allowed and predicting no change gives 0.44. That supports a large change's direction, and not its size. The other quantities are unchecked. No measured shift was compared for Tc. Measured with Ti alone, in other stacks: about +0.25 V for 1 nm of its oxide (Maeng et al., Applied Physics Letters 96, 082905, 2010).", "limits": "There is no silicon channel, gate metal or fixed charge, and the layer was put at the interface by hand. The potentials have no explicit long-range electrostatics. PET-MAD's energies favour large dipoles more than r²SCAN's do, so it probably exaggerates differences between layers. The slab's free faces can set its gap. The melt's height is fixed by an assumed volume for each oxide, which the added thickness mostly repeats.", "note": "This is one small glass. Its step scatters from glass to glass by 0.6 to 1.2 V, depending on the layer, so only the mean of many is a prediction. A state's shares are as the DFT code divides it among the atoms, and another division would give other shares.", "zero_of_the_shifts": "The blank only adds HfO₂ to HfO₂, which should shift nothing, yet its vacuum step lies 0.26 ± 0.05 V from that of the stack with no layer, for an unknown cause. So the zero of these shifts is unsure by about that much, and those from the blank were mostly more negative than the measured ones.", "threshold_shift_of_all_cells_V": {"mean": -0.349, "standard_error": 0.079, "cells": 114, "mean_from_the_stack_with_no_layer": -0.101}, "r2SCAN": {"vacuum_step_hafnia_less_silica_eV": -1.179, "slab_gap_eV": 1.768, "highest_filled_state_shares": {"O": 0.95, "Si": 0.0, "Hf": 0.04, "Ti": 0.01, "Tc": 0.0}, "lowest_empty_state_shares": {"O": 0.48, "Si": 0.0, "Hf": 0.03, "Ti": 0.0, "Tc": 0.49}, "threshold_shift_V": -0.429, "largest_force_left_eV_per_angstrom": 0.1, "dopants": {"Tc": {"effective_coordination_number": 3.98, "oxygen_bond_angstrom": 1.726, "share_of_its_oxygens_on_Si": 0.11, "share_of_its_oxygens_on_Hf": 0.33}, "Ti": {"effective_coordination_number": 4.47, "oxygen_bond_angstrom": 1.89, "share_of_its_oxygens_on_Si": 0.04, "share_of_its_oxygens_on_Hf": 0.87}}, "Si_O_Si_bridges": 45, "oxygens_on_one_Si": 6, "O_O_bonds": 0}, "structure_from_the_learned_potentials": {"cell_angstrom": [10.5, 10.5, 29.0], "elements": "O O O Si O Si O Si O O O Si Si O Si O Si O O Si O O O Si Si O O O Si Si O Si O Si O Si O Si O Si O O Si O Si O O O O Si O O O O O O O O O O Si O Si O Si O O O O O Si O Hf Hf O Hf O O O O O O Hf O Hf Hf O Hf O Hf O O O O O Hf Hf Hf O O Hf O Hf O O O O Hf Hf O O O Hf O O O Hf O O Hf O O O Hf O O O O O O Hf O Hf O O O Hf O O Hf O O Hf O O O O Ti O Ti O Ti O O O O O Ti Tc Ti O Ti O O O O O Tc O O O", "tags": "111010011010001111101001000000111001010101100100101101010011110010001110222112122122121111221112111212121121212122121122212221212111212212121221111111111111111111111111111", "positions_angstrom": [[2.697, 5.758, 9.772], [3.478, 9.585, 11.679], [4.838, 0.198, 9.717], [3.048, 6.274, 8.276], [5.648, 5.553, 9.352], [3.704, 4.766, 5.81], [3.866, 1.414, 7.321], [4.701, 0.156, 11.373], [1.805, 0.488, 12.927], [5.513, 8.206, 5.196], [5.958, 3.446, 10.762], [8.765, 9.824, 6.128], [5.03, 0.634, 8.137], [2.208, 0.648, 5.372], [1.906, 10.017, 11.615], [6.581, 7.939, 12.849], [5.626, 7.1, 8.839], [7.095, 5.888, 11.481], [8.347, 1.66, 9.715], [8.962, 6.721, 6.32], [5.811, 3.275, 13.314], [8.94, 5.704, 7.599], [10.147, 10.12, 5.284], [2.563, 4.533, 10.8], [7.987, 1.631, 8.115], [7.657, 6.452, 5.349], [0.04, 3.918, 8.756], [5.44, 9.821, 7.246], [5.764, 9.775, 5.639], [8.961, 4.293, 8.396], [8.015, 9.642, 15.156], [7.143, 7.517, 11.424], [0.559, 1.513, 8.539], [3.611, 1.467, 5.72], [2.461, 5.691, 5.207], [6.683, 4.815, 10.346], [8.666, 0.412, 7.318], [8.931, 1.797, 11.23], [1.766, 6.825, 7.454], [0.741, 10.437, 8.839], [6.324, 6.992, 7.393], [8.105, 4.436, 9.715], [4.928, 3.13, 11.977], [6.371, 1.542, 8.188], [6.106, 6.777, 5.788], [9.047, 0.249, 11.758], [8.414, 3.063, 7.466], [5.112, 5.533, 5.384], [1.832, 0.006, 10.05], [1.471, 6.856, 5.845], [6.314, 7.955, 10.041], [9.962, 9.665, 9.485], [4.819, 0.511, 5.044], [3.772, 4.289, 11.838], [8.879, 8.308, 6.724], [4.221, 1.696, 11.752], [3.632, 4.993, 7.431], [3.628, 3.132, 5.398], [0.599, 9.029, 11.733], [10.433, 2.392, 11.0], [9.642, 9.388, 11.067], [6.506, 4.333, 16.944], [1.202, 9.896, 5.79], [1.726, 8.403, 5.311], [7.413, 3.334, 13.658], [1.096, 9.805, 7.395], [4.09, 7.516, 8.474], [7.354, 10.024, 5.312], [8.21, 2.796, 12.296], [2.18, 3.18, 10.022], [0.683, 2.719, 9.602], [10.402, 6.494, 5.578], [4.06, 9.28, 23.522], [9.317, 9.275, 23.534], [5.207, 0.527, 23.956], [0.454, 0.487, 18.465], [1.634, 3.906, 20.285], [0.281, 2.275, 22.138], [4.086, 9.528, 14.827], [5.532, 5.779, 22.137], [5.203, 4.03, 23.951], [4.886, 5.905, 18.528], [4.056, 5.776, 23.522], [8.063, 2.275, 21.951], [5.761, 0.422, 18.512], [1.398, 0.527, 22.42], [1.835, 7.535, 20.332], [3.02, 2.577, 16.556], [4.179, 0.458, 19.853], [2.947, 9.206, 19.832], [0.284, 9.277, 22.139], [8.058, 5.779, 21.951], [2.369, 0.47, 16.01], [9.304, 7.713, 19.98], [9.935, 2.29, 18.421], [1.393, 7.526, 22.416], [7.818, 1.014, 16.236], [3.15, 2.258, 19.881], [6.855, 7.449, 20.34], [2.767, 0.532, 23.895], [7.212, 5.94, 15.931], [10.46, 7.521, 23.95], [3.238, 5.925, 19.902], [5.202, 7.527, 23.953], [10.22, 6.778, 13.281], [6.864, 0.693, 20.316], [8.021, 0.527, 23.913], [6.09, 9.124, 14.33], [4.057, 2.276, 23.524], [1.582, 0.453, 20.285], [2.806, 5.773, 21.933], [8.848, 7.224, 15.644], [1.394, 4.025, 22.417], [2.812, 9.288, 21.934], [7.702, 4.787, 14.325], [5.538, 9.28, 22.143], [8.341, 2.263, 19.783], [1.676, 5.444, 14.671], [2.763, 4.028, 23.89], [9.315, 2.273, 23.534], [0.278, 5.774, 22.134], [9.39, 4.047, 20.134], [8.018, 7.528, 23.908], [6.648, 4.028, 22.433], [10.46, 4.024, 23.952], [1.926, 9.529, 18.064], [2.81, 2.275, 21.933], [4.483, 9.095, 17.953], [2.764, 7.529, 23.885], [9.705, 5.518, 18.121], [8.448, 5.86, 19.625], [4.555, 2.338, 18.045], [9.312, 5.773, 23.533], [2.011, 5.642, 18.332], [8.017, 4.026, 23.907], [8.067, 9.285, 21.952], [0.429, 4.075, 18.636], [10.464, 0.524, 23.954], [9.372, 0.161, 19.711], [6.652, 0.528, 22.437], [0.446, 8.875, 15.032], [5.537, 2.277, 22.144], [6.647, 7.528, 22.434], [7.003, 9.241, 18.577], [5.752, 10.342, 12.568], [10.067, 8.476, 17.582], [6.042, 7.432, 15.469], [5.862, 7.598, 18.785], [2.769, 7.427, 16.326], [2.446, 5.516, 16.556], [9.647, 0.202, 16.742], [8.295, 9.143, 20.01], [7.276, 6.576, 18.01], [1.954, 1.992, 18.271], [4.153, 4.007, 19.949], [1.297, 4.992, 11.786], [6.012, 0.263, 16.399], [5.548, 4.114, 18.429], [1.268, 6.177, 13.164], [3.043, 0.552, 14.298], [4.331, 7.694, 20.046], [3.176, 9.114, 16.615], [7.322, 1.771, 18.064], [3.555, 2.207, 14.641], [7.804, 2.233, 14.774], [1.407, 3.857, 16.646], [3.858, 4.47, 16.506], [9.577, 8.791, 15.992], [2.381, 7.393, 12.926], [6.89, 3.992, 19.798], [8.635, 8.145, 11.219]]}, "structure_after_r2SCAN": {"cell_angstrom": [10.5, 10.5, 29.0], "elements": "O O O Si O Si O Si O O O Si Si O Si O Si O O Si O O O Si Si O O O Si Si O Si O Si O Si O Si O Si O O Si O Si O O O O Si O O O O O O O O O O Si O Si O Si O O O O O Si O Hf Hf O Hf O O O O O O Hf O Hf Hf O Hf O Hf O O O O O Hf Hf Hf O O Hf O Hf O O O O Hf Hf O O O Hf O O O Hf O O Hf O O O Hf O O O O O O Hf O Hf O O O Hf O O Hf O O Hf O O O O Ti O Ti O Ti O O O O O Ti Tc Ti O Ti O O O O O Tc O O O", "tags": "111010011010001111101001000000111001010101100100101101010011110010001110222112122122121111221112111212121121212122121122212221212111212212121221111111111111111111111111111", "positions_angstrom": [[2.695, 5.753, 9.773], [3.374, 9.616, 11.726], [4.809, 0.115, 9.682], [3.048, 6.274, 8.276], [5.637, 5.522, 9.303], [3.704, 4.766, 5.81], [3.866, 1.414, 7.321], [4.638, 0.131, 11.321], [1.571, 0.453, 12.775], [5.513, 8.206, 5.196], [5.925, 3.416, 10.704], [8.765, 9.824, 6.128], [5.03, 0.634, 8.137], [2.208, 0.648, 5.372], [1.795, 9.978, 11.5], [6.632, 7.946, 12.76], [5.613, 7.076, 8.821], [7.048, 5.854, 11.442], [8.367, 1.611, 9.685], [8.962, 6.721, 6.32], [5.789, 3.104, 13.231], [8.94, 5.704, 7.599], [10.147, 10.12, 5.284], [2.558, 4.484, 10.745], [7.987, 1.631, 8.115], [7.657, 6.452, 5.349], [0.04, 3.918, 8.756], [5.44, 9.821, 7.246], [5.764, 9.775, 5.639], [8.961, 4.293, 8.396], [8.041, 9.348, 14.889], [7.134, 7.477, 11.347], [0.559, 1.526, 8.456], [3.611, 1.467, 5.72], [2.461, 5.691, 5.207], [6.659, 4.783, 10.305], [8.666, 0.412, 7.318], [8.977, 1.697, 11.175], [1.766, 6.825, 7.454], [0.705, 10.459, 8.785], [6.324, 6.992, 7.393], [8.097, 4.409, 9.709], [4.89, 3.07, 11.902], [6.371, 1.542, 8.188], [6.106, 6.777, 5.788], [9.053, 0.152, 11.707], [8.414, 3.063, 7.466], [5.112, 5.533, 5.384], [1.824, -0.018, 9.96], [1.471, 6.856, 5.845], [6.264, 7.942, 10.016], [9.918, 9.694, 9.397], [4.819, 0.511, 5.044], [3.744, 4.246, 11.812], [8.879, 8.308, 6.724], [4.152, 1.675, 11.592], [3.632, 4.993, 7.431], [3.628, 3.132, 5.398], [0.572, 8.903, 11.558], [10.481, 2.283, 10.94], [9.606, 9.314, 10.947], [6.3, 4.042, 16.552], [1.202, 9.896, 5.79], [1.726, 8.403, 5.311], [7.401, 3.156, 13.526], [1.096, 9.805, 7.395], [4.09, 7.516, 8.474], [7.354, 10.024, 5.312], [8.206, 2.692, 12.173], [2.212, 3.145, 9.926], [0.701, 2.698, 9.548], [10.402, 6.494, 5.578], [3.819, 8.921, 23.104], [9.076, 8.916, 23.116], [4.966, 0.168, 23.538], [0.257, 0.184, 18.099], [1.395, 3.512, 19.882], [0.04, 1.916, 21.72], [3.896, 9.169, 14.561], [5.292, 5.42, 21.719], [4.962, 3.67, 23.533], [4.694, 5.579, 18.134], [3.815, 5.417, 23.104], [7.822, 1.916, 21.533], [5.547, 0.092, 18.11], [1.157, 0.168, 22.002], [1.64, 7.188, 19.902], [2.815, 2.269, 16.175], [3.955, 0.129, 19.428], [2.72, 8.885, 19.423], [0.043, 8.917, 21.721], [7.817, 5.419, 21.533], [2.277, 0.212, 15.654], [9.112, 7.334, 19.651], [9.662, 1.953, 17.974], [1.152, 7.166, 21.998], [7.84, 0.728, 15.961], [2.931, 1.939, 19.485], [6.638, 7.122, 19.933], [2.526, 0.172, 23.477], [7.102, 5.706, 15.686], [10.219, 7.162, 23.531], [3.044, 5.611, 19.502], [4.962, 7.168, 23.535], [9.964, 6.749, 12.816], [6.607, 0.356, 19.896], [7.78, 0.168, 23.495], [5.936, 8.984, 14.277], [3.817, 1.917, 23.106], [1.37, 0.099, 19.888], [2.565, 5.414, 21.515], [8.817, 6.901, 15.312], [1.153, 3.666, 21.999], [2.571, 8.928, 21.516], [7.726, 4.609, 14.116], [5.297, 8.92, 21.725], [8.119, 1.914, 19.395], [1.058, 5.35, 14.521], [2.522, 3.669, 23.472], [9.074, 1.913, 23.116], [0.037, 5.415, 21.716], [9.182, 3.678, 19.756], [7.777, 7.168, 23.49], [6.407, 3.668, 22.015], [10.219, 3.664, 23.534], [1.694, 9.207, 17.667], [2.57, 1.915, 21.515], [4.28, 8.817, 17.517], [2.523, 7.17, 23.467], [9.466, 5.151, 17.73], [8.242, 5.495, 19.278], [4.354, 2.0, 17.627], [9.071, 5.414, 23.115], [1.791, 5.261, 17.971], [7.776, 3.667, 23.489], [7.826, 8.925, 21.534], [0.203, 3.711, 18.224], [10.223, 0.165, 23.536], [9.129, -0.162, 19.308], [6.412, 0.169, 22.019], [0.502, 8.525, 14.902], [5.296, 1.918, 21.726], [6.407, 7.169, 22.016], [6.796, 8.905, 18.173], [5.624, 10.313, 12.554], [9.745, 8.247, 17.359], [5.942, 7.225, 15.318], [5.635, 7.285, 18.364], [2.634, 7.041, 16.01], [2.196, 5.182, 16.197], [9.693, -0.063, 16.307], [8.099, 8.762, 19.606], [7.114, 6.249, 17.691], [1.718, 1.691, 17.89], [3.932, 3.679, 19.532], [1.216, 4.844, 11.671], [5.996, -0.092, 15.931], [5.347, 3.772, 18.021], [0.976, 6.085, 12.969], [2.982, 0.289, 13.957], [4.132, 7.391, 19.609], [2.925, 8.768, 16.223], [7.082, 1.456, 17.684], [3.512, 1.928, 14.32], [7.826, 2.039, 14.606], [1.178, 3.508, 16.228], [3.625, 4.164, 16.099], [9.506, 8.465, 15.695], [2.188, 7.224, 12.862], [6.672, 3.648, 19.407], [8.611, 8.071, 11.018]]}, "run_times": ["melt and quench of 2 cells with the learned potential PET-MAD, 64 runs (171 atoms): 2,274 to 5,690 s each on 4 vCPUs (AMD EPYC, Intel Xeon).", "r²SCAN relaxation, 128 runs (171 atoms): 137 to 883 s each on 16 vCPUs (AMD EPYC, Intel Xeon).", "HSE06 single point, 3 runs (171 atoms): 1,009 to 1,162 s each on 16 vCPUs (AMD EPYC)."]}